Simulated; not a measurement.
{"formula": "C7H10S2", "space_group": "Fdd2", "property": "spin–orbit splittings at the band edges", "method": {"name": "r²SCAN with spin–orbit coupling", "program": "dft", "known_error": "In our tests on 11 semiconductors with no atom heavier than tellurium, r²SCAN's split-off energies were typically 5% under the measured ones (in Carrier and Wei, arXiv:cond-mat/0403409), while its gaps are usually too narrow, and its spin splittings have had only one test against measurement (Sakano et al., arXiv:1205.3005)."}, "notes": ["The bands, and so the gap, were made self-consistent with spin–orbit coupling, with no atom moved.", "Coordinates of k are in the reciprocal axes of the conventional cell.", "The remaining notes are on the crystal's structure and ground state.", "In a crystal of molecules, the gap in r²SCAN+rVV10 was typically 35 to 45% narrower than by G₀W₀ in our tests."], "structure": {"cell": {"a": 11.059, "b": 40.119, "c": 6.458}, "sites": [["C", "16b", 0.0436, 0.185, 0], ["C", "16b", 0.0609, 0.2144, 0.1416], ["C", "16b", 0.0516, 0.3404, 0.5526], ["C", "16b", 0.0659, 0.3245, 0.1636], ["C", "16b", 0.0764, 0.3147, 0.3883], ["C", "16b", 0.0956, 0.0353, 0.1941], ["C", "16b", 0.1024, 0.4247, 0.1132], ["H", "16b", 0.0032, 0.0422, 0.2349], ["H", "16b", 0.0368, 0.3659, 0.5036], ["H", "16b", 0.0441, 0.4057, 0.1823], ["H", "16b", 0.0734, 0.3025, 0.0644], ["H", "16b", 0.0474, 0.4464, 0.0732], ["H", "16b", 0.092, 0.2075, 0.2962], ["H", "16b", 0.0928, 0.0176, 0.0654], ["H", "16b", 0.0982, 0.3376, 0.6991], ["H", "16b", 0.125, 0.2319, 0.0715], ["H", "16b", 0.117, 0.0929, 0.8645], ["S", "16b", 0.0822, 0.1559, 0.6307], ["S", "16b", 0.087, 0.2657, 0.673]], "relaxed_in": "r²SCAN+rVV10", "starting_structure": "a measured one from the Crystallography Open Database"}, "values": {"r²SCAN_gap_without_the_coupling_eV": 3.74, "r²SCAN_gap_with_the_coupling_eV": 3.73, "valence_top_at": "Γ", "conduction_bottom_at": "near k = (0.75, 0, 0)", "valence_spin_splitting_meV": 0, "valence_spin_splitting_coefficient_α_eV_Å": "under 0.05", "conduction_spin_splitting_meV": 2}, "ground_state": {"method": "r²SCAN+rVV10", "program": "dft", "energy_above_hull_meV_per_atom": 137, "magnetic_order": "none"}, "notes_on_the_results": {"notes": ["Without the coupling, neither edge is a threefold level that lies clear of the other bands, so no split-off energy is given.", "Spins at the valence edge: the band's two branches lie within 1 meV of each other. Near Γ they have no splitting that is linear in k, or one with a coefficient under 0.05 eV Å. The fit gives about 0.006, which is too small to be resolved here.", "Spins at the conduction edge: the band's two branches lie 1.5 meV apart. The edge lies 0.142 Å⁻¹ from the zone-boundary point k = (1, 0, 0), where time reversal makes them meet, and 45 meV lower than the band there. That is more than the splitting, so the edge has been moved by something else, and no linear coefficient describes it.", "The remaining notes are on the crystal's structure and ground state.", "Its volume ends 8% smaller than in the measured structure from which it began. The calculation leaves out thermal and zero-point expansion."]}, "run_times": {"this_property": ["r²SCAN single point, 2 runs (76 atoms): 11 s (15 k-points) and 22 s (72 k-points) on 16 vCPUs.", "r²SCAN single point with band energies, 2 runs (76 atoms, 15 k-points): 21 s (bands at 27 k-points) and 34 s (bands at 47 k-points) on 16 vCPUs (AMD EPYC).", "r²SCAN+SOC single point with band energies (76 atoms, 15 k-points, with a search for the band edges over many further k-points): 3.5 min on 16 vCPUs (Intel Xeon).", "Together these used 79 vCPU-minutes."]}}